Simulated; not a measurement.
{"formula": "LaGdCu2O4", "space_group": "P-3m1", "property": "orbital make-up of the electronic states", "method": {"name": "r²SCAN, with Löwdin's projections of the states", "program": "our DFT code", "known_error": "In our tests on 61 crystals, our DFT code and VASP agreed within 0.05 eV on a centre and 1 point on a share nine times in ten, but another choice of orbitals often changes a share by 10 to 60% of itself, and typically moves a centre by 0.1 eV, or by 0.3 for an early metal's d and 0.7 for a metal's p."}, "notes": ["Our DFT code projects the states on free atoms' orbitals, made orthogonal by Löwdin's method, and our own script averages over energy, so counts and shares are approximate.", "A shell's centre is the mean energy of the middle 80% of its filled states, over all its element's atoms, and its marks are the means around their 10% and 90% points. Its count includes its share of the bonds, so a formally empty shell has one too.", "What a shell has below the lowest energy that is counted, as in the 2s bands of N, O and F, is left out, so its count can be short.", "r²SCAN puts Gd's filled 4f states about 3 eV too high, and its empty ones too low.", "Energies are from the valence-band top, and states are counted down to −12 eV. A shell may have gaps between its marks, so its centre is a mean and needn't be a level. Weight in a distant band can pull a mark far out, and the centre too.", "The shares of the highest filled and the lowest empty state are means over any states that are degenerate with them. Those within 0.3 eV can differ, since a flatter band nearby can outweigh that state.", "The rest of the states lies in shells that aren't named, such as most elements' outer s, or in no orbital, as between the atoms. Most metals' empty p shells aren't projected on, so their neighbours' counts and shares take in part of that weight.", "The d shells of La and Gd are wide enough to take in part of the neighbours' states, so their weight in the filled states can be too high.", "The f shell of La is empty in the free atom, so its count is mixed in from other states, and its weight in the filled states depends much on the projection.", "r²SCAN puts the empty f levels of La too low, so their share of the lowest empty states can be too high.", "These states are calculated without spin–orbit coupling, which would split Gd 4f.", "The remaining notes are on the crystal's structure and ground state.", "r²SCAN binds monovalent Cu in oxides too weakly against divalent Cu and the metal, by about 0.1 eV for each Cu atom in our test against measurement. So it makes Cu₂O unstable against CuO and Cu, though the real one is stable.", "The gap in r²SCAN is typically 20 to 30% too narrow, by our tests.", "r²SCAN can choose the wrong magnetic order, or give one to a crystal that really has none."], "structure": {"cell": {"a": 3.735, "c": 11.3}, "sites": [["La", "1a", 0, 0, 0], ["Gd", "1b", 0, 0, 0.5], ["Cu", "2d", "1/3", "2/3", 0.2553], ["O", "2d", "1/3", "2/3", 0.0961], ["O", "2d", "1/3", "2/3", 0.4143]], "relaxed_in": "r²SCAN", "starting_structure": "a calculated one from the Open Quantum Materials Database"}, "values": {"filled_shells": {"La 5d": {"electrons_per_atom": 1.2, "centre_eV": -3.29, "lower_mark_eV": -4.8, "upper_mark_eV": -0.6}, "La 4f": {"electrons_per_atom": 0.2, "centre_eV": -2.23, "lower_mark_eV": -4.0, "upper_mark_eV": -0.2}, "Gd 5d": {"electrons_per_atom": 1.2, "centre_eV": -3.42, "lower_mark_eV": -5.0, "upper_mark_eV": -0.7}, "Gd 4f": {"electrons_per_atom": 7.1, "centre_eV": -3.54, "lower_mark_eV": -3.9, "upper_mark_eV": -2.9}, "Cu 3d": {"electrons_per_atom": 9.5, "centre_eV": -1.04, "lower_mark_eV": -3.4, "upper_mark_eV": -0.2}, "O 2p": {"electrons_per_atom": 4.9, "centre_eV": -3.29, "lower_mark_eV": -4.8, "upper_mark_eV": -1.1}}, "shares_within_0.3_eV_of_the_valence_band_top_percent": {"Cu 3d": 64, "O 2p": 26, "La 5d": 1, "La 4f": 1, "Gd 5d": 1, "Gd 4f": 1, "the rest": 6}, "shares_within_0.3_eV_of_the_conduction_band_bottom_percent": {"Gd 5d": 35, "La 5d": 15, "O 2p": 8, "Gd 4f": 5, "Cu 3d": 3, "La 4f": 3, "the rest": 30}, "shares_of_the_highest_filled_state_percent": {"Cu 3d": 57, "O 2p": 38, "La 4f": 2, "Gd 4f": 1, "the rest": 2}, "shares_of_the_lowest_empty_state_percent": {"Gd 5d": 36, "La 5d": 22, "O 2p": 10, "Cu 3d": 2, "the rest": 30}}, "ground_state": {"method": "r²SCAN", "program": "our DFT code", "energy_above_hull_meV_per_atom": 39, "magnetic_order": "antiferromagnetic"}, "run_times": {"this_property": ["Our DFT code, r²SCAN single point with density of states (32 atoms, 48 k-points, 360-point k-mesh for the density of states, spin-polarised): 5.4 min on 16 vCPUs (Intel Xeon)."]}}